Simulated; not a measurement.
{"formula": "MnFe3", "space_group": "Fm-3m", "property": "plasma frequency and Fermi velocity", "method": {"name": "r²SCAN", "program": "The DFT code and BoltzTraP2 26.3.1", "known_error": "In our tests on 28 metals, its plasma frequencies missed the measured ones by 13% in the median and were mostly too high, most of all in the magnets Fe and FeSn, at 1.7 and 2.6 times the measured."}, "notes": ["BoltzTraP2 interpolated the bands from 328 irreducible k-points. The sums over the Fermi surface are at 300 K, without spin–orbit coupling. The plasma frequency is Drude's, unscreened. All electrons are taken to have one mean free path λ, which isn't calculated. Correlations that make electrons heavier are left out.", "These are the figures of the magnetic order that is given, and can change much with that order.", "The remaining notes are on the crystal's structure and ground state.", "r²SCAN puts the magnetic metals Cr, Fe and Co too low in energy beside many of their compounds, so one that has been made can seem unstable, most of all where that element is among its competing phases.", "r²SCAN can give a metal moments that are too large, or that the real one lacks, and can choose the wrong order."], "caution": "The crystal's structure or ground state is in some doubt; see the notes after the results.", "structure": {"cell": {"a": 5.853}, "sites": [["Mn", "4a", 0, 0, 0], ["Fe", "4b", 0.5, 0.5, 0.5], ["Fe", "8c", 0.25, 0.25, 0.25]], "relaxed_in": "r²SCAN", "starting_structure": "a calculated one from the Alexandria database"}, "values": {"plasma_frequency_eV": 5.64, "rms_fermi_velocity_1e5_m_per_s": 4.12, "resistivity_times_mean_free_path_1e-16_ohm_m2": 8.26, "spin_polarisation_of_current_percent": 43}, "ground_state": {"method": "r²SCAN", "program": "dft", "energy_above_hull_meV_per_atom": 119, "magnetic_order": "ferromagnetic", "kind_of_order_is_decided_in_this_method": false}, "notes_on_the_results": {"notes": ["The mean plasma frequency is 4.77 eV for the majority spin and 3.02 eV for the minority spin, which add in squares. In these sums the two spins have 0.14 and 0.76 states per eV and atom, with root-mean-square velocities of 8.85 and 2.40 × 10⁵ m/s. With one relaxation time, the current's spin polarisation is 43%, in favour of the majority spin.", "The remaining notes are on the crystal's structure and ground state.", "The crystal's relaxation moved far from the starting structure.", "The crystal's relaxation began in space group I4/mmm with 4 atoms in the primitive cell, and ended within 0.03 Å of the higher symmetry of space group Fm-3m.", "The magnetic order is undecided, since the lowest states are too close to rank with confidence."]}, "run_times": {"this_property": ["r²SCAN single point with band energies, 5 runs (4 atoms, 16×16×16 k-mesh, spin-polarised): from 21 s (bands at 56 k-points) to 32 s (bands at 320 k-points) on 4 vCPUs (Intel Xeon), summing to 2.2 min.", "BoltzTraP2, band interpolation and Boltzmann transport, 3 runs (4 atoms): from 16 s (9 bands, 56 irreducible k-points) to 17 s (10 bands, 328 irreducible k-points) on 4 vCPUs (AMD EPYC), summing to 50 s.", "Together these used 12 vCPU-minutes."]}}